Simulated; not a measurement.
{"formula": "RbAgUS3", "space_group": "Cmcm", "property": "lattice thermal conductivity", "of": {"temperature_K": 600}, "method": {"name": "the phonons' Boltzmann equation with three-phonon, four-phonon and isotope scattering but none by spins, and wave-like tunnelling between branches, on forces from r²SCAN+rVV10", "program": "The DFT code, phono3py 4.13 and FourPhonon 1.3, with our own scripts for the force constants", "known_error": "Our test against measurement left out runs that failed such a check."}, "notes": ["The forces are those of the antiferromagnetic state that was calculated, at 0 K. Heat that the spins carry is left out, and so is their scattering of phonons. That scattering would lower the lattice's part, above all where the spins are disordered. In our test at 300 K, MnF₂, MnO and MnTe, and NiO and Fe₂O₃ with a U, came out at 0.7 to 1.4 times their measured conductivities, but Cr₂O₃ at 3.4 times.", "An element's sites are numbered in the order in which the structure lists them.", "Wavevectors q are in the reciprocal axes of the conventional cell.", "The vibrations are calculated without spin–orbit coupling, which can shift them with such heavy atoms.", "The remaining notes are on the crystal's structure and ground state.", "A partly filled 5f shell has several states in r²SCAN, and a calculation can end in one that is up to 0.1 eV per atom above the lowest, with another gap and another ranking of the magnetic orders.", "The ground state's moments on uranium are the spins alone, without the orbital moments that spin–orbit coupling brings. The real moments on uranium, and their order, may be quite different, or they may vanish.", "r²SCAN puts the filled 5f levels of uranium too high and the empty ones too low, so the real gap may be much wider than r²SCAN's.", "r²SCAN+rVV10 can choose the wrong magnetic order, or give one to a crystal that really has none."], "caution": "Some of these results are doubtful; see the notes after them.", "structure": {"cell": {"a": 4.108, "b": 14.315, "c": 10.503}, "sites": [["Rb", "4c", 0, 0.2587, 0.25], ["Ag", "4c", 0, 0.5461, 0.25], ["U", "4a", 0, 0, 0], ["S", "4c", 0, 0.9408, 0.25], ["S", "8f", 0, 0.376, 0.5401]], "relaxed_in": "r²SCAN+rVV10", "starting_structure": "a measured one from the Crystallography Open Database"}, "values": {"conductivity_W_per_m_K": null}, "ground_state": {"method": "r²SCAN+rVV10", "program": "dft", "energy_above_hull_meV_per_atom": 0, "magnetic_order": "antiferromagnetic"}, "notes_on_the_results": {"notes": ["The conductivity isn't settled, since the fitted force constants miss the harmonic forces by 5.3%, where the limit is 5%. That is a failure of the fit, which in a magnet or a metal can come of the electrons changing their state as the atoms move.", "The fitted force constants miss the cubic forces by 26.8%, where the limit is 25%. That is a failure of the fit, which in a magnet or a metal can come of the electrons changing their state as the atoms move. In displacements as large as thermal motion's at 600 K the cubic forces are 33.0% of the harmonic ones, and we trust force constants of the lattice at rest only up to 30%. Its phonons' widths are on average 5.3% of their frequencies. The solution itself came to 1.11 W/(m K), as a mean over directions. That and the figures below may be far off, and count as no values. In our tests, crystals that were too anharmonic mostly came out at 0.4 to 0.9 times their measured conductivities, but CuI at 4 times. The force constants were fitted to the forces in 118 randomly displaced supercells, with Born charges found by perturbation theory with PBEsol+U, on the crystal as relaxed in that, with a U of 4 eV on uranium.", "By direction, the solution came to 1.60 W/(m K) along a, 0.48 along b and 1.25 along c.", "The heat capacity is 1.59 MJ/(m³ K). In displacements as large as classical thermal motion's, the cubic forces are 33% of the harmonic ones. The strongest bonds set that figure, which says little of a loosely held atom. Over all the modes, most of which carry little heat, the phonons' widths are on average 5.3% of their frequencies. Four-phonon collisions make 14% of the scattering of those that carry the heat.", "Half of the heat is carried by phonons below 42 cm⁻¹, and nine tenths below 111, in a spectrum that reaches 298. Half is carried by free paths of over 8.3 nm, in modes that hold 1.9% of the heat capacity. Half is carried by phonons that are faster than 1.7 km/s, and half by those that live longer than 5.1 ps. These medians follow whichever modes still carry the heat, so more scattering can raise them. Those figures are of the mean over directions. In the worst one, half of the heat is carried by modes that hold 0.25% of the heat capacity, and the carriers' velocities have a median component that way of 1.2 km/s, and their lifetimes a median of 9.2 ps. In the best, those are 1.8%, 1.5 km/s and 4.6 ps.", "By frequency, in steps of 20 cm⁻¹ from zero, the shares of the heat are 13, 33, 24, 10, 7, 5, 0, 1 and 2%, with 4% above 180. By branch, counted from the lowest at each wavevector, the first 6 carry 14, 19, 24, 8, 5 and 1%, and the other 30 together 29%.", "These are the 8 modes with the largest shares of the heat on this mesh of 750 wavevectors, each with its number of equivalent wavevectors, its frequency, speed and lifetime, and their joint share: branch 3 at q = (1/15, 0, 0), ×2, 21 cm⁻¹, 3.8 km/s, 40 ps, 4.0%; branch 2 at q = (0, 0, 1/5), ×2, 13 cm⁻¹, 2.0 km/s, 59 ps, 2.1%; branch 2 at q = (1/15, 0, 0), ×2, 13 cm⁻¹, 2.3 km/s, 55 ps, 1.9%; branch 3 at q = (1/15, 1/5, 1/5), ×8, 34 cm⁻¹, 3.6 km/s, 6.6 ps, 1.9%; branch 3 at q = (0, 0, 1/5), ×2, 28 cm⁻¹, 4.1 km/s, 12 ps, 1.6%; branch 3 at q = (1/15, 0, 1/5), ×4, 32 cm⁻¹, 3.7 km/s, 9.1 ps, 1.6%; branch 3 at q = (0, 1/5, 0), ×2, 12 cm⁻¹, 2.6 km/s, 39 ps, 1.4%; branch 3 at q = (1/15, 1/5, 0), ×4, 25 cm⁻¹, 3.5 km/s, 10 ps, 1.4%. The modes nearest Γ also stand for the longer waves that the mesh misses, so their shares, and those of the lowest frequencies, depend on the mesh.", "It would be 18% higher without four-phonon scattering, the same with one isotope of each element, and 2% lower by relaxation times, which treat every collision as resisting the flow. Tunnelling between modes gives 13% of it, or 0.14 W/(m K), which is left out of the shares of the heat above. Our own correction for the longest sound waves, which phono3py's mesh samples poorly, gives 9% of the conductivity. In grains of 100 nm, whose walls scatter every phonon, it is 0.95 W/(m K), or 86% as much. That includes 0.14 W/(m K) of tunnelling, which was calculated again with the walls' scattering added to the modes' widths. Of the heat in those grains, tunnelling aside, half is carried below 47 cm⁻¹ and nine tenths below 118, and the lowest three branches carry 50%. With tunnelling, the conductivity within such a grain is 1.36 W/(m K) along a, 0.40 along b and 1.10 along c. Tunnelling isn't calculated again for the mean values without four-phonon scattering and with one isotope of each element, but is held at 0.14 W/(m K).", "By the fitted force constants, the lowest optical mode at Γ is 51 cm⁻¹, moving the atoms mostly along b, with 70% of its kinetic energy on Ag, 18% on Rb and 12% on S; and the lowest mode of the waves that double the cell, at q = (0, 0, 1/2), is 23 cm⁻¹, moving the atoms mostly along b, with 43% of its kinetic energy on U, 24% on Ag, 19% on S (13% on S2) and 14% on Rb. Under 40 cm⁻¹ the fit can be off by tens of cm⁻¹, and can hide a weak instability. A mode can be low because its atoms are heavy, so these shares needn't show which atom is held most loosely.", "At 600 K its phonons are strongly damped. Heat then also shifts their frequencies, which is left out, and can change the value by a third or more.", "Its harmonic spectrum, by frozen waves, isn't settled, since in the runs for the forces the crystal didn't keep the energy or the gap with which it relaxed. So its stability isn't known, and the same may have spoilt the numbers here.", "The remaining notes are on the crystal's structure and ground state.", "In its magnetic order, a distortion shifts atoms by up to 0.01 Å, which is averaged out in the structure that is given."]}, "run_times": {"this_property": ["Drawing of randomly displaced supercells: 1 s on 4 vCPUs (AMD EPYC).", "r²SCAN+rVV10 single point, 122 runs (spin-polarised): from 2.3 min (36 atoms, 3×3×3 k-mesh) to 27 min (60 atoms, 36 k-points) on 16 vCPUs (AMD EPYC), summing to 21 h.", "PBEsol+U single point, 6 runs (12 atoms, spin-polarised): from 19 s (16 k-points, light settings) to 7.5 min (30 k-points) on 4 vCPUs (AMD EPYC), summing to 14 min.", "PBEsol+U search for the lowest filling of the orbitals, 3 runs (12 atoms, spin-polarised, light settings): from 20 s (8 k-points) to 3.8 min (10 k-points) on 4 vCPUs (AMD EPYC), summing to 7.3 min.", "PBEsol+U relaxation, 4 runs (12 atoms, spin-polarised): from 83 s (30 k-points, 7 steps) to 2.9 min (40 k-points, 8 steps) on 16 vCPUs (AMD EPYC), summing to 8.4 min.", "PBEsol+U single point with band energies, 2 runs (12 atoms, 135 k-points, spin-polarised): 46 s (bands at 128 k-points) and 51 s (bands at 66 k-points) on 16 vCPUs (AMD EPYC).", "PBEsol+U DFPT permittivity and Born charges with their ground state (12 atoms, 64 k-points, 64-point k-mesh for the field's response in a reduced basis, 288-point k-mesh for the sum of the electric susceptibility, spin-polarised): 3.9 min on 16 vCPUs (AMD EPYC).", "phono3py and FourPhonon, phonon Boltzmann transport with three-phonon scattering and randomly sampled four-phonon processes, after a fit of force constants to given forces (12 atoms, 750 three-phonon q-points): 4.6 min on 16 vCPUs (AMD EPYC).", "Together these used 338 vCPU-hours."]}}